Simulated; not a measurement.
{"material": "amorphous Zr₂Al₂O₇", "defect": "Pt in place of Al", "method": "These results are calculated by density functional theory, in the hybrid HSE06 unless a key names another functional. The film is modelled by 6 periodic cells, with no surface, which were chosen from 8 for a low energy and a wide gap. First the learned potential PET-MAD-S 1.6 quenched them from the melt at about 60 K/ps, with springs to keep hot anions from pairing. r²SCAN then aged each by keeping whichever of over 100 local disturbances lowered it, and r²SCAN+rVV10 relaxed it to zero stress. Plain r²SCAN then relaxed its atoms once more. Each site is a random Al atom of a cell. The film only relaxes about the defect, and isn't melted or annealed with it, so an impurity that was there during growth may be bonded otherwise. Our plane-wave PAW DFT code relaxed each charge at fixed volume and spin, first in r²SCAN (500 eV) from distorted starts and from the neighbouring charges' structures, and then in HSE06 (450 eV) from the best of those, at Γ. Spin–orbit coupling and zero-point motion are left out. Charged cells have Kumagai and Oba's correction, and vertical levels that of Gake et al., both in our own code, with the film's dielectric constants from perturbation theory in r²SCAN, at Γ in one to three of its cells.", "known_error": "In our tests, mostly on vacancies, H and main-group guests in oxides and nitrides, a site's thermodynamic level in HSE06 moved by 0.05 eV in VASP at the same structures (root mean square), by 0.2 in a cell four times as large, and by 0.2 with 60% more starts, which moved a mean of six sites by 0.1. Most hardly moved, and a few by 1 eV or more. Those starts moved HSE06's vertical levels by 0.4 eV, and formation energies in both HSE06 and r²SCAN by 0.2, apart from two sites in Si₃N₄. Where we compared them, HSE06's gaps of such cells lay from about 1.5 eV under measured ones (SiO₂ and AlN) to about 1 over (Nb₂O₅), so whether a level near an edge is in a real film's gap isn't settled.", "check_against_measurements": "In HSE06, eleven vertical levels in amorphous oxides were 0.9 eV from measured absorption, photoemission and detrapping energies (root mean square), which misses our bar of 0.6, though an absorption also has the attraction that these leave out. The error in a change was 1.2 eV, against 2.1 for predicting none. HSE06's thermodynamic levels in two silicate glasses failed against redox potentials in melts: under 80% of pairs were in order, and changes were worse than predicting none. A melt compensates each charge and these cells don't, and the errors follow the defect's charge, by about 1 eV for each unit.", "definitions": "A level is the Fermi level at which two relaxed charges are equal in energy, whatever barrier lies between them. A vertical level keeps the atoms of its first charge, and has no attraction between electron and hole. Each method's edges are its own highest filled and lowest empty levels of the same cell with nothing added. They can be tail states, and they and the film's own traps can lie on the miscoordinated atoms that a fast quench leaves. U is the level at which a charge gains an electron less that at which it loses one. It is given only at sites where every carrier is on or beside the defect, and the spin on the Pt changes in both steps with no bond between anions made or broken, so its mean needn't be the difference of the mean levels. A carrier counts as spread if under about half of it lies in a sphere of 15 atoms' volume. So small a cell can't hold a shallow, hydrogen-like state. A state with no unpaired electron is spin-restricted. Each method has its own state of each charge, which is the lowest that it found, except that one with a spread carrier has to be 0.7 eV lower to count, and one with a carrier trapped elsewhere 0.5 eV. Charges that weren't tried can be lower, as the film itself can trap further carriers. A bond is any contact within 0.45 Å of the covalent radii's sum that no third atom bridges at over 80°. Formation energies have the Fermi level at the method's own valence edge, and exchange atoms with fcc Pt and fcc Al. They leave out what the glass itself gained, where undoing the defect shows a gain. If the Pt held all the change, its formal valence would be the charge plus 3. An atom's spin or share is that in its Voronoi cell.", "charges_tried": ["+1", "0", "−1", "−2", "−3"], "site": "1 of 6", "place_angstrom": [7.29, 9.53, 4.71], "bonds_of_the_Al_that_was_there_in_r2scan": "O at 1.85, O at 1.87, O at 1.89, O at 1.90, O at 1.95 Å", "the_host_cells_atoms_by_number_of_bonds_in_r2scan": {"Al": {"4": 6, "5": 12, "6": 2}, "O": {"3": 49, "4": 20, "5": 1}, "Zr": {"5": 1, "6": 5, "7": 11, "8": 3}}, "structure_before_relaxing_made_from_the_r2scan_host": {"lattice_angstrom": [[10.687, 0.014, -0.02], [0.013, 10.925, -0.003], [-0.019, -0.003, 10.468]], "positions_angstrom": {"Al1": [6.76, 8.61, 7.38], "Al2": [6.93, 5.65, 7.02], "Al3": [1.57, 10.05, 5.78], "Al4": [-0.47, 3.11, 3.59], "Al5": [4.49, 10.68, 9.73], "Al6": [6.2, 10.56, 2.06], "Al7": [4.22, 9.47, 6.69], "Al8": [9.28, 9.75, 7.52], "Al9": [1.66, 5.19, 5.63], "Al10": [7.59, 9.87, 10.31], "Al11": [4.49, 6.7, 8.56], "Al12": [7.41, 6.09, 4.16], "Al13": [9.52, 4.32, 1.08], "Al14": [3.92, 2.64, 0.07], "Al15": [1.07, 5.98, 2.55], "Al16": [9.47, 0.79, 5.26], "Al17": [6.32, 3.26, 4.87], "Al18": [4.49, 6.58, 5.16], "Al19": [0.92, 8.93, 2.6], "O20": [3.4, 10.61, 5.44], "O21": [5.0, 8.1, 7.64], "O22": [8.96, 2.8, 2.08], "O23": [4.42, 8.3, 1.84], "O24": [9.03, 2.48, 4.87], "O25": [7.28, 6.44, 2.33], "O26": [1.85, 5.67, 0.85], "O27": [8.64, 0.37, 6.73], "O28": [8.76, 5.89, 5.44], "O29": [1.59, 9.46, 4.12], "O30": [7.3, 7.07, 8.02], "O31": [1.84, 4.18, 7.26], "O32": [-0.1, 4.56, 2.58], "O33": [3.35, 9.39, 9.82], "O34": [4.6, 3.74, 5.22], "O35": [5.9, 10.43, 0.28], "O36": [7.5, 9.87, 8.48], "O37": [0.56, 0.66, 5.73], "O38": [7.86, 1.96, 8.69], "O39": [0.34, 3.85, 5.24], "O40": [8.67, 10.65, 4.12], "O41": [4.57, 6.05, 3.49], "O42": [3.37, 0.95, -0.08], "O43": [6.15, 1.55, 5.48], "O44": [7.76, 4.23, 10.83], "O45": [3.23, 2.04, 6.56], "O46": [9.56, 6.17, 0.76], "O47": [4.72, 6.81, 10.28], "O48": [3.39, 5.73, 6.22], "O49": [5.83, 9.82, 3.61], "O50": [10.38, 10.58, 8.75], "O51": [10.85, 1.46, 3.15], "O52": [6.22, 6.38, 5.51], "O53": [2.86, 2.98, 1.46], "O54": [1.32, 1.43, 8.67], "O55": [3.83, 11.28, 2.9], "O56": [-0.14, 3.57, 10.28], "O57": [8.04, 7.96, 3.96], "O58": [2.02, 7.59, 2.29], "O59": [8.65, 0.41, 0.11], "O60": [5.28, 2.63, 3.27], "O61": [5.44, 5.22, 8.05], "O62": [10.5, 7.3, 3.24], "O63": [6.11, 9.84, 6.15], "O64": [4.06, 8.25, 5.14], "O65": [10.73, 9.19, 6.3], "O66": [0.7, 6.62, 6.08], "O67": [2.1, 5.26, 3.86], "O68": [5.67, 2.58, 10.62], "O69": [5.45, 2.52, 7.94], "O70": [8.13, 8.13, -0.07], "O71": [1.08, 8.46, 9.91], "O72": [8.28, 4.87, 8.16], "O73": [7.13, 3.94, 6.31], "O74": [0.46, 0.96, 0.63], "O75": [10.11, 9.51, 1.95], "O76": [4.85, 10.79, 8.02], "O77": [7.09, 1.13, 2.26], "O78": [2.7, 6.63, 8.82], "O79": [5.02, 4.55, 1.55], "O80": [10.09, 2.78, 7.62], "O81": [0.17, 5.92, 8.7], "O82": [8.25, 8.75, 6.21], "O83": [7.69, 9.65, 1.75], "O84": [3.33, 3.76, 9.31], "O85": [1.99, 10.05, 1.59], "O86": [2.6, 2.41, 3.89], "O87": [2.4, 9.23, 7.21], "O88": [7.17, 4.32, 3.7], "O89": [9.74, 8.08, 8.17], "Zr90": [3.94, 3.85, 7.23], "Zr91": [2.01, 1.23, 2.18], "Zr92": [6.78, 3.53, 9.09], "Zr93": [1.47, 4.69, 9.6], "Zr94": [6.59, 0.8, 7.35], "Zr95": [9.14, 0.49, 2.08], "Zr96": [9.2, 3.98, 6.33], "Zr97": [3.71, 4.08, 3.12], "Zr98": [3.67, 9.29, 3.45], "Zr99": [9.92, 1.6, 9.38], "Zr100": [9.8, 7.68, 5.22], "Zr101": [2.82, 7.72, 0.36], "Zr102": [8.96, 6.59, 9.25], "Zr103": [1.26, 2.2, 6.86], "Zr104": [5.43, 6.49, 1.69], "Zr105": [4.16, 1.43, 4.74], "Zr106": [1.51, 10.52, 9.91], "Zr107": [8.81, 7.86, 1.89], "Zr108": [6.8, 3.1, 1.9], "Zr109": [1.06, 7.73, 7.9], "Pt110": [7.29, 9.53, 4.71]}}, "gap_in_hse06_ev": 5.54, "gap_in_r2scan_ev": 4.32, "levels": [{"charges": "+1/0", "above_valence_edge_in_hse06_ev": 1.54, "below_conduction_edge_in_hse06_ev": 4.0, "above_valence_edge_in_r2scan_ev": 0.86}, {"charges": "0/−1", "above_valence_edge_in_hse06_ev": 2.19, "below_conduction_edge_in_hse06_ev": 3.35, "above_valence_edge_in_r2scan_ev": 1.53}, {"charges": "−1/−2", "above_valence_edge_in_hse06_ev": 5.03, "below_conduction_edge_in_hse06_ev": 0.52, "above_valence_edge_in_r2scan_ev": 4.04}, {"charges": "−2/−3", "above_valence_edge_in_hse06_ev": 4.9, "below_conduction_edge_in_hse06_ev": 0.64, "above_valence_edge_in_r2scan_ev": 4.16, "notes_on_hse06": ["Here a carrier lies mainly on the film's atoms beyond the defect's first neighbours at charge −3, in a trap that the film has anyway or that the defect made."]}, {"charges": "−1/−3", "above_valence_edge_in_hse06_ev": 4.97, "below_conduction_edge_in_hse06_ev": 0.58, "above_valence_edge_in_r2scan_ev": 4.1, "notes_on_hse06": ["Here a carrier lies mainly on the film's atoms beyond the defect's first neighbours at charge −3, in a trap that the film has anyway or that the defect made."]}], "vertical_levels": [{"from_charge": "+1", "to_charge": "0", "above_valence_edge_in_hse06_ev": 3.07, "below_conduction_edge_in_hse06_ev": 2.48}, {"from_charge": "0", "to_charge": "+1", "above_valence_edge_in_hse06_ev": 0.23, "below_conduction_edge_in_hse06_ev": 5.31}, {"from_charge": "0", "to_charge": "−1", "above_valence_edge_in_hse06_ev": 3.56, "below_conduction_edge_in_hse06_ev": 1.99}, {"from_charge": "−1", "to_charge": "0", "above_valence_edge_in_hse06_ev": 1.1, "below_conduction_edge_in_hse06_ev": 4.44}, {"from_charge": "−2", "to_charge": "−1", "above_valence_edge_in_hse06_ev": 2.28, "below_conduction_edge_in_hse06_ev": 3.26}, {"from_charge": "−2", "to_charge": "−3", "above_valence_edge_in_hse06_ev": 5.48, "below_conduction_edge_in_hse06_ev": 0.06}], "u_by_charge_in_hse06_ev": {"0": 0.65, "−1": 2.83}, "states_in_hse06": [{"charge": "+1", "unpaired_electrons": 0, "carriers": "on or beside the defect", "lowest_of_the_charges_tried_at_fermi_levels": "below 1.54 eV", "formation_energy_in_r2scan_ev": 7.1, "correction_included_in_hse06_ev": 0.3, "bonds_of_the_added_Pt": "O at 1.89, O at 1.93, O at 2.00, O at 2.03, O at 2.04 Å", "other_minima": [{"uncorrected_energy_over_this_in_hse06_ev": 0.49, "unpaired_electrons": 2}], "unpaired_electrons_tried_in_either_method": [0, 2, 4], "starts": {"HSE06": 2, "r²SCAN": 18}, "largest_force_ev_per_angstrom": 0.043, "relaxed_positions_of_atoms_that_moved_over_0.15_angstrom": {"Al12": [7.38, 5.92, 4.2], "O25": [7.29, 6.52, 2.5], "O40": [8.86, 10.64, 4.02], "O49": [5.71, 10.14, 3.6], "O55": [3.66, 11.28, 2.95], "O57": [8.22, 8.19, 3.92], "O63": [5.98, 9.69, 6.17]}}, {"charge": "0", "unpaired_electrons": 1, "carriers": "on or beside the defect", "lowest_of_the_charges_tried_at_fermi_levels": "above 1.54 eV and below 2.19 eV", "formation_energy_in_r2scan_ev": 7.96, "bonds_of_the_added_Pt": "O at 1.95, O at 1.98, O at 2.01, O at 2.02, O at 2.36 Å", "atoms_with_most_spin": [{"atom": "Pt110", "spin": 0.66}, {"atom": "O40", "spin": 0.19, "from_the_added_atom_angstrom": 2.4, "bonds": "Al at 1.74, Zr at 2.12, Pt at 2.36 Å"}], "unpaired_electrons_tried_in_either_method": [1, 3], "starts": {"HSE06": 1, "r²SCAN": 11}, "largest_force_ev_per_angstrom": 0.019, "relaxed_positions_of_atoms_that_moved_over_0.15_angstrom": {"O40": [8.93, 10.63, 4.01], "O49": [5.65, 9.98, 3.56], "O55": [3.68, 11.29, 2.96], "O57": [8.21, 7.89, 3.89], "O63": [5.99, 9.91, 6.28], "Pt110": [7.11, 9.33, 4.79]}}, {"charge": "−1", "unpaired_electrons": 0, "carriers": "on or beside the defect", "lowest_of_the_charges_tried_at_fermi_levels": "above 2.19 eV and below 4.97 eV", "formation_energy_in_r2scan_ev": 9.49, "correction_included_in_hse06_ev": -0.06, "bonds_of_the_added_Pt": "O at 1.96, O at 1.99, O at 2.02, O at 2.03 Å", "unpaired_electrons_tried_in_either_method": [0, 2], "starts": {"HSE06": 1, "r²SCAN": 13}, "largest_force_ev_per_angstrom": 0.01, "relaxed_positions_of_atoms_that_moved_over_0.15_angstrom": {"O40": [9.32, 10.65, 3.9], "O49": [5.6, 9.88, 3.55], "O51": [11.0, 1.64, 3.06], "O55": [3.69, 11.29, 2.97], "O57": [8.18, 7.83, 3.88], "O63": [5.93, 9.93, 6.31], "O75": [10.16, 9.42, 1.66], "O82": [8.19, 8.59, 6.31], "Zr95": [9.31, 0.5, 2.08], "Pt110": [6.96, 9.14, 4.84]}}, {"charge": "−2", "unpaired_electrons": 1, "carriers": "on or beside the defect", "formation_energy_in_r2scan_ev": 13.54, "correction_included_in_hse06_ev": 0.02, "bonds_of_the_added_Pt": "O at 2.03, O at 2.04, O at 2.32 Å", "atoms_with_most_spin": [{"atom": "Pt110", "spin": 0.69}, {"atom": "O83", "spin": 0.1, "from_the_added_atom_angstrom": 2.5, "bonds": "Al at 1.76, Al at 1.99, Zr at 2.15, Zr at 2.49 Å"}], "unpaired_electrons_tried_in_either_method": [1, 3], "starts": {"HSE06": 2, "r²SCAN": 14}, "largest_force_ev_per_angstrom": 0.032, "relaxed_positions_of_atoms_that_moved_over_0.15_angstrom": {"Al6": [6.26, 10.72, 2.03], "O40": [9.25, 10.67, 3.88], "O49": [5.3, 10.5, 3.5], "O51": [10.92, 1.67, 3.07], "O53": [2.9, 3.15, 1.42], "O55": [3.24, 11.31, 3.06], "O57": [8.16, 7.73, 3.97], "O75": [10.07, 9.43, 1.7], "O77": [7.23, 1.22, 2.23], "O79": [5.13, 4.66, 1.61], "O82": [8.33, 8.56, 6.35], "O85": [1.85, 10.1, 1.52], "O86": [2.63, 2.6, 3.86], "O89": [9.77, 8.1, 8.33], "Zr91": [1.94, 1.45, 2.09], "Zr104": [5.46, 6.62, 1.77], "Pt110": [6.65, 9.11, 4.08]}}, {"charge": "−3", "unpaired_electrons": 2, "carriers": "some trapped elsewhere in the film", "lowest_of_the_charges_tried_at_fermi_levels": "above 4.97 eV", "formation_energy_in_r2scan_ev": 17.7, "correction_included_in_hse06_ev": 0.24, "bonds_of_the_added_Pt": "O at 2.04, O at 2.11, O at 2.15 Å", "atoms_with_most_spin": [{"atom": "Pt110", "spin": 0.71}, {"atom": "Zr104", "spin": 0.32, "from_the_added_atom_angstrom": 4.7, "bonds": "O at 1.94, O at 1.96, O at 2.05, O at 2.06, O at 2.21 Å"}, {"atom": "Zr97", "spin": 0.16, "from_the_added_atom_angstrom": 6.2, "bonds": "O at 2.08, O at 2.14, O at 2.15, O at 2.15, O at 2.17, O at 2.21, O at 2.28 Å"}, {"atom": "Zr101", "spin": 0.14, "from_the_added_atom_angstrom": 6.2, "bonds": "O at 2.08, O at 2.10, O at 2.10, O at 2.17, O at 2.19, O at 2.25, O at 2.29 Å"}], "other_minima": [{"uncorrected_energy_over_this_in_hse06_ev": 0.37, "unpaired_electrons": 2}, {"uncorrected_energy_over_this_in_hse06_ev": 0.54, "unpaired_electrons": 2, "carriers": "on or beside the defect"}], "unpaired_electrons_tried_in_either_method": [0, 2], "starts": {"HSE06": 3, "r²SCAN": 18}, "largest_force_ev_per_angstrom": 0.019, "relaxed_positions_of_atoms_that_moved_over_0.15_angstrom": {"Al2": [7.13, 5.65, 7.0], "Al5": [4.46, 10.87, 9.97], "Al6": [6.37, 10.57, 2.12], "Al7": [4.14, 9.69, 7.03], "Al11": [4.35, 6.6, 8.26], "Al12": [6.89, 6.06, 3.84], "Al14": [4.03, 2.94, 0.26], "O25": [7.08, 6.5, 2.05], "O26": [1.67, 5.81, 0.79], "O28": [8.89, 5.89, 6.14], "O31": [1.96, 4.12, 7.02], "O33": [3.29, 9.57, 9.94], "O34": [4.67, 3.89, 5.23], "O39": [0.17, 4.08, 5.13], "O40": [9.41, 10.63, 3.89], "O41": [4.99, 5.95, 3.53], "O42": [3.45, 1.19, 0.26], "O47": [4.64, 6.82, 10.03], "O48": [3.72, 5.89, 6.6], "O49": [5.46, 10.14, 3.51], "O51": [10.99, 1.68, 3.09], "O53": [2.75, 3.24, 1.51], "O54": [1.46, 1.29, 8.8], "O55": [3.47, 11.3, 3.04], "O57": [8.28, 7.19, 3.9], "O61": [5.58, 5.12, 8.12], "O63": [5.9, 10.0, 6.43], "O64": [3.89, 8.07, 4.88], "O67": [2.24, 5.4, 3.94], "O72": [8.28, 4.8, 8.31], "O75": [10.13, 9.39, 1.64], "O76": [4.77, 10.95, 8.26], "O77": [7.28, 1.11, 2.35], "O79": [5.0, 4.38, 1.39], "O80": [10.29, 2.75, 7.65], "O85": [1.87, 10.15, 1.6], "O86": [2.71, 2.55, 3.93], "Zr91": [2.04, 1.41, 2.13], "Zr95": [9.35, 0.46, 2.07], "Zr98": [3.56, 9.21, 3.35], "Zr100": [9.69, 7.54, 5.3], "Zr103": [1.45, 2.06, 7.03], "Zr104": [5.25, 6.42, 1.39], "Zr106": [1.39, 10.44, 10.03], "Pt110": [6.91, 9.3, 4.67]}}]}